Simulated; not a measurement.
{"formula": "KBiBeF6", "space_group": "P2_1/m", "property": "spin–orbit splittings at the band edges", "method": {"name": "r²SCAN with spin–orbit coupling", "program": "dft", "known_error": "In our tests on 11 semiconductors with no atom heavier than tellurium, r²SCAN's split-off energies were typically 5% under the measured ones (in Carrier and Wei, arXiv:cond-mat/0403409), while its gaps are usually too narrow, and its spin splittings have had only one test against measurement (Sakano et al., arXiv:1205.3005)."}, "notes": ["The bands, and so the gap, were made self-consistent with spin–orbit coupling, with no atom moved.", "The crystal has an inversion, which with time reversal keeps every level twofold, so no band's spins are split.", "Coordinates of k are in the reciprocal axes of the conventional cell.", "The remaining notes are on the crystal's structure and ground state.", "Without spin–orbit coupling, the gap in r²SCAN of a compound of Pb, Bi or Po can be far wider than the real one, as it is in PbTe and Bi₂Te₃.", "With spin–orbit coupling a gap in r²SCAN is usually too narrow, so it needn't be nearer the real one than the gap without."], "structure": {"cell": {"a": 6.366, "b": 6.04, "c": 7.019, "beta": 112.47}, "sites": [["K", "2e", 0.0643, 0.25, 0.2053], ["Bi", "2e", 0.3871, 0.25, 0.8162], ["Be", "2e", 0.7623, 0.25, 0.5331], ["F", "2e", 0.5327, 0.25, 0.5598], ["F", "2e", 0.9665, 0.25, 0.7429], ["F", "4f", 0.2224, 0.5446, 0.5942], ["F", "4f", 0.3147, 0.5057, 0.045]], "relaxed_in": "r²SCAN", "starting_structure": "a guess, made by putting other elements into another crystal's structure, and relaxing or resizing it with learned potentials"}, "values": {"r²SCAN_gap_without_the_coupling_eV": 6.02, "r²SCAN_gap_with_the_coupling_eV": 4.95, "valence_top_at": "zone-boundary point k = (0, 0, 0.5)", "conduction_bottom_at": "zone-boundary point k = (0.5, 0, 0)", "valence_spin_splitting_meV": 0, "valence_spin_splitting_coefficient_α_eV_Å": 0, "conduction_spin_splitting_meV": 0, "conduction_spin_splitting_coefficient_α_eV_Å": 0}, "ground_state": {"method": "r²SCAN", "program": "dft", "energy_above_hull_meV_per_atom": 0, "magnetic_order": "none"}, "notes_on_the_results": {"notes": ["Without the coupling, neither edge is a threefold level that lies clear of the other bands, so no split-off energy is given."]}, "run_times": {"this_property": ["r²SCAN+SOC single point with band energies (18 atoms, 36 k-points, with a search for the band edges over many further k-points): 20 s on 16 vCPUs (Intel Xeon)."]}}